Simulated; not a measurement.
{"formula": "Ba2CuMgCr2F14", "space_group": "C2/c", "property": "effective masses", "method": {"name": "r²SCAN+U without spin–orbit coupling or phonons, as the bare bands' conductivity masses, averaged over each edge's carriers at 300 K", "program": "The DFT code and BoltzTraP2 26.3.1"}, "notes": ["A carrier's mass is the harmonic mean over directions.", "The distance to the next band is the least at one k-point, among the states within 0.1 eV of the edge.", "A density-of-states mass is that of one band with both spins which would hold as many carriers.", "The moments are held in their order, which a real crystal may have lost at 300 K. Another order, even of nearly the same energy, can halve or double a heavy mass.", "Values are capped at 50 mₑ. A heavier mass is only rough, and the interpolation's noise can make it far too light.", "These masses can depend strongly on the U, and with the same U two codes differed by a quarter in one of our tests. Real carriers in such a crystal may hop as small polarons, which are left out.", "Coordinates of k are in the reciprocal axes of the conventional cell.", "The remaining notes are on the crystal's structure and ground state.", "r²SCAN+U can choose the wrong magnetic order, or give one to a crystal that really has none."], "caution": "Some of these results are doubtful; see the notes after them.", "values": {"electron_mass_mₑ": "over 50", "electron_masses_by_direction_mₑ": {"along c": "over 50", "along b": "over 50", "normal to the bc plane": "over 50"}, "electron_density_of_states_mass_mₑ": 22, "effective_density_of_conduction_states_at_300_K_per_cm3": 2.5e+21, "conduction_bottom_at": "zone-boundary point k = (0.5, 0.5, 0)", "distance_to_the_next_conduction_band_of_its_spin_eV": 0.0, "distance_to_the_conduction_bottom_of_the_other_spin_eV": 2.97, "hole_mass_mₑ": "over 50", "hole_masses_by_direction_mₑ": {"along b": 46, "along a": 49, "normal to the ab plane": "over 50"}, "hole_density_of_states_mass_mₑ": 14, "effective_density_of_valence_states_at_300_K_per_cm3": 1.3e+21, "valence_top_at": "zone-boundary point k = (1, 0, 0)", "distance_to_the_next_valence_band_of_its_spin_eV": 0.0, "distance_to_the_valence_top_of_the_other_spin_eV": 0.96}, "structure": {"cell": {"a": 13.932, "b": 5.168, "c": 14.41, "beta": 91.44}, "sites": [["Ba", "8f", 0.1853, 0.4299, 0.1207], ["Cu", "4a", 0, 0, 0], ["Mg", "4e", 0, 0.9442, 0.25], ["Cr", "8f", 0.1183, 0.4881, 0.373], ["F", "8f", 0.0052, 0.3871, 0.6627], ["F", "8f", 0.0508, 0.0635, 0.1215], ["F", "8f", 0.0774, 0.3084, 0.4827], ["F", "8f", 0.108, 0.1965, 0.2901], ["F", "8f", 0.1366, 0.217, 0.9523], ["F", "8f", 0.1666, 0.3029, 0.7755], ["F", "8f", 0.2535, 0.0962, 0.5926]], "relaxed_in": "r²SCAN+U (U = 1 eV on Cr)", "starting_structure": "a calculated one from the Materials Project"}, "ground_state": {"method": "r²SCAN+U", "program": "dft", "energy_above_hull_meV_per_atom": 24, "magnetic_order": "ferrimagnetic", "kind_of_order_is_decided_in_this_method": false}, "notes_on_the_results": {"notes": ["The conduction band comes within 0.02 eV of its bottom at the zone-boundary point k = (1, 0, 0) too.", "Electrons, whose edge lies at the zone-boundary point k = (0.5, 0.5, 0): 120 mₑ along c, 290 along b and 1400 normal to the bc plane, with a harmonic mean of 250. Their band comes within 0.02 eV of that edge at the zone-boundary point k = (1, 0, 0), where the gap counts as direct. Their density-of-states mass, that of one band with both spins which would hold as many carriers as all their valleys do, is 21.7 mₑ. At the edge's own wavevector, the next band of its spin lies 0.03 eV higher. Among the states within 0.1 eV of the edge, that vertical distance falls to zero. The other spin's edge lies about 2.97 eV higher.", "Holes, whose edge lies at the zone-boundary point k = (1, 0, 0): 45.9 mₑ along b, 49.2 along a and 290 normal to the ab plane, with a harmonic mean of 66. Their density-of-states mass, that of one band with both spins which would hold as many carriers as all their valleys do, is 13.6 mₑ. Two bands of one spin meet at the edge, to within 5 meV. The other spin's edge lies about 0.96 eV lower.", "HSE06 puts the valence top at zone-boundary point k = (0.5, 0.5, 0), so the holes' masses may differ from these.", "The gap of these bands, 1.59 eV, is well under HSE06's, 4.43, but HSE06 can overstate the gaps of such compounds, so either may be the nearer.", "The remaining notes are on the crystal's structure and ground state.", "The magnetic order is undecided, since the lowest states are too close to rank with confidence.", "The crystal has moments on Cu, which has no U, and in our tests on such compounds the gap in r²SCAN+U was typically a third of HSE06's."], "on_the_method": {"known_error": "We have no test on magnets or on bands as narrow as its electrons' and holes', whose masses depend strongly on the functional and the U, and whose real carriers often hop as small polarons."}}, "run_times": {"this_property": ["r²SCAN+U single point with band energies, 7 runs (40 atoms, 80 k-points, spin-polarised): from 54 s (bands at 32 k-points) to 3.5 min (bands at 160 k-points) on 16 vCPUs (AMD EPYC), summing to 14 min.", "BoltzTraP2, band interpolation and Boltzmann transport (40 atoms, 10 bands, 35 irreducible k-points): 3 s on 4 vCPUs (AMD EPYC).", "Together these used 3.6 vCPU-hours."]}}